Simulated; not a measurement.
{"formula": "HfNi3", "space_group": "P6_3/mmc", "property": "Bader charges", "method": {"name": "r²SCAN, with Bader's analysis of the density", "program": "our DFT code", "known_error": "In our tests on over 100 crystals, our DFT code's and VASP's mean charges of an element differed by 0.01 e in the median, and by about 0.3 e at most, in perchlorates, where our DFT code's match a calculation with all the electrons."}, "notes": ["A Bader charge is not an oxidation state: in a salt it's usually smaller, and in an alloy it also counts how the atoms share the space.", "Our own script averages the atoms' charges, and gives any maximum of the density on a bond between two like atoms of a non-metal or metalloid to those atoms.", "Electrons between the atoms, as in an electride, count as an atom's unless the density has a maximum there.", "The values leave out spin–orbit coupling.", "The remaining notes are on the crystal's structure and ground state.", "A crystal with this formula and space group has been made, but this one began from another, predicted structure, and needn't have the same arrangement of atoms."], "structure": {"cell": {"a": 5.234, "c": 4.244}, "sites": [["Hf", "2c", "1/3", "2/3", 0.25], ["Ni", "6h", 0.8438, 0.6876, 0.25]], "relaxed_in": "r²SCAN", "starting_structure": "a calculated one from the Materials Project"}, "values": {"mean_charges_e": {"Hf": 1.64, "Ni": -0.55}, "mean_basin_volumes_Å3": {"Hf": 12.1, "Ni": 12.7}}, "ground_state": {"method": "r²SCAN", "program": "our DFT code", "energy_above_hull_meV_per_atom": 11, "magnetic_order": "none"}, "notes_on_the_results": {"notes": ["The remaining notes are on the crystal's structure and ground state.", "The crystal lies 11 meV per atom above another structure of this formula, in space group P6_3/mmc too but with its atoms arranged differently."]}, "run_times": {"this_property": ["Our DFT code, r²SCAN single point with Bader charges (8 atoms, 1,200 k-points): 55 s on 4 vCPUs (Intel Xeon)."]}}